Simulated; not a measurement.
{"formula": "Fr2MgTe2", "space_group": "Ibam", "property": "spin–orbit splittings at the band edges", "method": {"name": "r²SCAN with spin–orbit coupling", "program": "dft", "known_error": "In our tests on 11 semiconductors with no atom heavier than tellurium, r²SCAN's split-off energies were typically 5% under the measured ones (in Carrier and Wei, arXiv:cond-mat/0403409), while its gaps are usually too narrow, and its spin splittings have had only one test against measurement (Sakano et al., arXiv:1205.3005)."}, "notes": ["The bands, and so the gap, were made self-consistent with spin–orbit coupling, with no atom moved.", "The crystal has an inversion, which with time reversal keeps every level twofold, so no band's spins are split.", "Coordinates of k are in the reciprocal axes of the conventional cell.", "The remaining notes are on the crystal's structure and ground state.", "Nearly all the compounds of Fr from which the hull is built are copies of like elements' compounds, so a missing competing phase is likelier than usual.", "The gap in r²SCAN+rVV10 is typically 20 to 30% too narrow, by our tests."], "structure": {"cell": {"a": 8.09, "b": 15.538, "c": 7.296}, "sites": [["Fr", "8j", 0.1646, 0.3524, 0], ["Mg", "4a", 0, 0, 0.25], ["Te", "8j", 0.1836, 0.0999, 0]], "relaxed_in": "r²SCAN+rVV10", "starting_structure": "a guess, made by putting other elements into another crystal's structure, with its cell estimated from like compounds, by learned potentials and a fit to DFT's volumes"}, "values": {"r²SCAN_gap_without_the_coupling_eV": 2.44, "r²SCAN_gap_with_the_coupling_eV": 2.4, "valence_top_at": "zone-boundary point k = (0, 1, 0)", "conduction_bottom_at": "Γ", "valence_spin_splitting_meV": 0, "valence_spin_splitting_coefficient_α_eV_Å": 0, "conduction_spin_splitting_meV": 0, "conduction_spin_splitting_coefficient_α_eV_Å": 0}, "ground_state": {"method": "r²SCAN+rVV10", "program": "dft", "energy_above_hull_meV_per_atom": 0, "magnetic_order": "none"}, "notes_on_the_results": {"notes": ["Without the coupling, neither edge is a threefold level that lies clear of the other bands, so no split-off energy is given."]}, "run_times": {"this_property": ["r²SCAN single point, 2 runs (10 atoms): 23 s (24 k-points) and 45 s (96 k-points) on 4 vCPUs (Intel Xeon).", "r²SCAN single point with band energies (10 atoms, 24 k-points, bands at 58 k-points): 26 s on 16 vCPUs (Intel Xeon).", "r²SCAN single point with band energies (10 atoms, 24 k-points, bands at 16 k-points): 38 s on 4 vCPUs (Intel Xeon).", "r²SCAN+SOC single point with band energies (10 atoms, 24 k-points, with a search for the band edges over many further k-points): 7.6 min on 16 vCPUs (Intel Xeon).", "Together these used 2.3 vCPU-hours."]}}